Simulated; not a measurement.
{"title": "Selective deposition: Mo(NtBu)₂(NMe₂)₂ [bis(tert-butylimido)bis(dimethylamido)molybdenum] on a layer of the inhibitor SiMe₂(NMe₂)₂ [bis(dimethylamino)dimethylsilane] on amorphous Al₂O₃ with 7.2 OH per nm²", "layer": {"each_molecule_binds_by": "SiMe₂(NMe₂)₂ + H* → SiC₄H₁₂N* + C₂H₇N", "molecules_in_the_full_cell": 2, "molecules_per_nm2": 1.8, "note": "The layer is taken as given here, whether or not it would form and last at a process's temperature."}, "notation": "A star marks what is bound to the surface, and an inhibitor's group is written as its formula in square brackets.", "series": [{"series": "Selective deposition: Mo(NtBu)₂(NMe₂)₂ [bis(tert-butylimido)bis(dimethylamido)molybdenum] on a layer of SiMe₂(NMe₂)₂ [bis(dimethylamino)dimethylsilane] on each surface", "what_changes": "the surface"}, {"series": "Selective deposition: each precursor on a layer of SiMe₂(NMe₂)₂ [bis(dimethylamino)dimethylsilane] on amorphous Al₂O₃ with 7.2 OH per nm²", "what_changes": "the precursor"}, {"series": "Selective deposition: Mo(NtBu)₂(NMe₂)₂ [bis(tert-butylimido)bis(dimethylamido)molybdenum] on a layer of each inhibitor on amorphous Al₂O₃ with 7.2 OH per nm²", "what_changes": "the inhibitor"}], "method": {"slab": "The slab was cut from a glass that the learned potential PET-MAD-S 1.6 quenched from the melt, and that r²SCAN+rVV10 relaxed to zero stress. Its lower part is held, and carries three split water molecules. That potential placed the water, and annealed the slab, and r²SCAN+rVV10 then chose among several forms. Learned potentials proposed the layer's packing. For this record DFT relaxed all but the 52 held atoms of the slab's 145 (Al₃₆Si₂C₈H₃₆N₂O₆₁), in a periodic cell of 10.36 by 10.70 Å at 90° (1.11 nm²) that is 35 Å high. Those atoms and that height are the full layer's.", "dft": "Plane-wave PAW DFT, with a cutoff of 540 eV (around which the plane waves fade out), the Γ point alone, Gaussian smearing of 0.01 eV and a dipole correction. Each gas is one molecule in a box, at the same cutoff. Structures were converged on r²SCAN+rVV10's own forces, to 0.05 eV/Å, or at worst 0.1, unless a doubt says otherwise, by our optimiser, in which a learned potential only chooses the next point. Each energy is then a single point with a search for lower electronic states, magnetic ones included. The values in HSE06-D3(BJ), optB88-vdW, rev-vdW-DF2 and ωB97M-V are such single points on r²SCAN+rVV10's structures, and not those methods' own minima or saddles.", "search": "The structures were proposed by the potential PET-MAD (PET-MAD-S 1.6, learned from r²SCAN without spin), with D3(BJ) added. For binding, the whole precursor was dropped on the layer from up to 30 starts, and the lowest were briefly annealed with the layer. A reaction's own start counts as bound too, unless the potential's way in to it has a hump that would hinder it. A lower start behind such a hump is noted, or listed as a reaction if it binds by over 1.8 eV. Each search's energies count from the lowest, in DFT, of a few forms of the layer alone, among them any lower one that it had itself made. These reactions were searched, unless a note says otherwise: the sort that is fastest on the clean face and up to two others, at the roomiest places that the layer leaves, and the likeliest of a few sorts of attack on the inhibitor. For each, the precursor was lowered into the layer from up to 30 starts, held with its bonds half made, and annealed. The lowest structures were climbed to saddles, or scanned along those bonds. Where the top was low, the precursor was also drawn back out by stages, to look for a higher point on its way in. DFT then converged the best path's top and its products, but didn't follow the path between them. A saddle has a negative curvature in DFT along the reacting bonds, and may have soft unstable motions besides. Where none was reached, the top is a structure that springs held, without the springs' energy, which can lie above or below the true saddle. Where the way in has a top too, the values are for the one whose free energy at 500 K is estimated to be higher, and each rate takes whichever is higher by its own method and temperature. A second learned potential also annealed some of the best structures, and its structure is used where DFT found that clearly lower. A lower pose or path, or another reaction altogether, may exist.", "states": "All of these are r²SCAN+rVV10's, unless a key names another method. An atom's number is its place in the cell, and a bonded neighbour is any atom within about 1.3 times the sum of the covalent radii, which at a saddle can be a mere contact. Energies count from the surface before the step, with any arriving gas far away. A slab's gap and edges are those of the whole thin slab at its k-points, surface states and underside included, so they aren't the material's own. The dipole is the whole cell's, and is positive where its positive end is on top. The room above a site is the mean distance to the inhibitors' nearest heavy atom from points 1.5, 3 and 4.5 Å above it, each counted up to 6 Å. Positions are those of the precursor and the atoms that hold it, with the vacuum along +z.", "rates": "Rates are by transition-state theory, from each named method's energies on r²SCAN+rVV10's structures, with a value for each temperature. The spread is the range of the methods' logarithms. rev-vdW-DF2 and optB88-vdW are close kin, so their agreement shows little. Gases are ideal, with their translation, rigid rotation, symmetry number and spin. Calculated vibrations are r²SCAN+rVV10's harmonic ones, of the whole molecule and of the surface's light atoms that it engages. A small imaginary one counts as real, and any under 50 cm⁻¹ is raised to that. Estimated vibrations come from a rule of ours, which turns a gas's rigid motions into soft vibrations and is fitted to calculated ones, so their prefactors are only typical ones. On 919 calculated states, most of them outside that fit, it misses the free energy's thermal part by 12% on average (about 13-fold in a rate at 280 °C), and by far more with bulky ligands, so it's shifted to match a like calculated state where there is one. For a bulky precursor that is bonded or reacting on an insulator's layer, that shift instead comes from fits of ours to how tightly its structure is held, made on about 4,000 calculated states. With each face left out in turn, they miss those states' thermal part by 5% on average (about threefold in a rate at 250 °C). They're less sure in the most crowded states, and at a top that is no saddle. Every site is taken to cover 0.2 nm², to match the calculated one, to ignore its neighbours and to trap each molecule that strikes it while it's empty. Desorption follows from that by detailed balance. “At once” marks a constant over kT/h, about 10¹³ s⁻¹, where this theory fails and no spread is given. A reaction's rate is how fast an unreacted site is converted for good, if that were its only reaction. A product can fall back until its by-product leaves, or until a further step uses it up, which is assumed to take a second. Only the time that a site spends unreacted is counted, so a rate can exceed that step's. The rate includes the wait for a molecule, so it can't exceed the collisions, and methods that all reach that limit may still differ on the barrier. Tunnelling, other conformers and a weakly bound molecule's free gliding are left out, so the spread isn't the whole error. These are single steps on an ideal face, and not rates of growth. An unbonded top on the way in has a loose molecule's estimate, plus 0.14 eV at 500 K, which is the mean excess of six such tops' own vibrations on oxides."}, "known_errors": ["This method's transition states missed our check against measurements: r²SCAN+rVV10 put 18 of 19, mostly of small molecules on silicon and metals, lower against the gas than experiments do, and was off by 0.38 eV on average (76% of their mean size, or 3.7 decades in a rate at 250 °C), and rev-vdW-DF2 by 0.30 eV (59%). A second check judged r²SCAN+rVV10's mean errors by pass marks that we fixed beforehand. Its measurements are mostly of small molecules, and its desorptions mostly of weakly bound ones, near 200 K. The 55 free-energy barriers to desorption from metals were 22% off, mostly too high, which passes, but is no better than guessing one value for all (rev-vdW-DF2 was 30% off, mostly too low, and misses). Without Au and Ag r²SCAN+rVV10's error is 32%, which would miss. The 31 on bare oxides and graphite were 18% off, which passes (rev-vdW-DF2 was 29% off, and misses). The 20 prefactors of desorption were 1.5 decades off, mostly too high, which only just passes, but is no better than guessing one value for all. The 16 free-energy barriers to a first reaction on metals were 26% off, mostly too low, which misses (rev-vdW-DF2 was 26% off, mostly too low, and misses). The 14 free-energy barriers to a layer's decomposition on metals were 51% off, mostly too high, which misses, and is no better than guessing one value for all (rev-vdW-DF2 was 50% off, and misses). The worst was four times too high, in a perfect layer that left its fragments no free site, and 3 more layers gave no value. The 10 chances that a precursor reacts at a collision were 4.2 decades off, too high in 8, which misses, and is no better than guessing one value for all (rev-vdW-DF2 was 4.0 decades off, too high in 8, and misses). About half of those references are our estimates from the dose that saturates a face, whereas the calculation is for its best site. The 12 chances that H₂ or CH₄ reacts at a collision with a metal were 1.6 decades off, too high in 12, which passes (rev-vdW-DF2 was 1.0 decades off, too high in 10, and passes). The 43 full layers' densities were 27% off, which misses. On metals the outcome was right for 42 of 43 molecules that react on heating, and 18 of 27 that leave whole, which misses. Another 5 of its slowest cases hadn't ended. No rate was checked for a precursor of Mo, Ru or Hf, on a native oxide, or for any precursor on a layer.", "The layer is one packing in a small periodic cell, on an ideal slab, and a missing molecule repeats in every cell. A real layer has a range of gaps, and boundaries and dirt, and can spread aside to make room. A co-reactant can also change it, as by hydrolysing a silane's remaining ligands. So these numbers don't say whether a real film grows. No barrier in a layer has been checked against a measurement.", "Forty cases on layers were searched again, from another seed and with twice the effort. In r²SCAN+rVV10, 76 bound states moved by 0.06 eV on average (5% of the binding), and three were lower by 0.2 to 0.9 eV. 126 reactions' tops moved by 0.15 eV (13% of their mean distance from the gas's level): 12 were lower by 0.2 to 1.3 eV, and 14 higher by 0.2 to 1.0. So the fastest rate at 250 °C moved over a hundredfold on 17 of 75 faces. Both searches share their potentials and their rules for sites, and can miss the same path.", "Outside the rates, energies are electronic ones, extrapolated to no smearing, with no zero-point, thermal or entropy terms and no spin–orbit coupling. They hold for this slab and coverage, and the slab's size wasn't varied for this case.", "These are calculated steps on ideal slabs, and no forecast of whether or where a film grows, even where the methods agree. A rule that we built on such steps called 22 of 50 published cases of selective deposition rightly (44%), where always saying “no selectivity” gets 25.", "The Al₂O₃ slab isn't in its lowest form. The values here count from the slab as it was prepared, unless they say otherwise."], "doubts": ["This is one patch of 1.1 nm² of one glass, whose sites differ from each other and from other patches'."], "on_the_full_layer": {"the_layer_alone": {"room_above_the_roomiest_site_Å": 3.2, "gap_eV": {"r²SCAN+rVV10": 3.34, "HSE06-D3(BJ)": 4.23}, "band_edges_from_the_vacuum_eV": {"r²SCAN+rVV10": {"highest_filled": -5.26, "lowest_empty": -1.92}, "HSE06-D3(BJ)": {"highest_filled": -5.93, "lowest_empty": -1.69}}, "dipole_e_Å": -0.13}, "binding": {"doubts": ["Some of these results are doubtful; see the notes after them."], "value": {"quantity": "adsorption energy of the whole precursor, which is negative where it binds", "eV": {"r²SCAN+rVV10": -0.69, "HSE06-D3(BJ)": -0.76, "optB88-vdW": -0.97, "rev-vdW-DF2": -0.57, "ωB97M-V": -0.83}, "agreement": "The slab's 5 methods with dispersion agree on the sign, and span 0.40 eV, or 58% of r²SCAN+rVV10's value."}, "held_by": "no bond or hydrogen bond, going by distances", "shortest_distances_Å": {"its H to an inhibitor's H": 2.0}, "height_of_its_Mo_above_the_undisturbed_layer's_highest_heavy_atom_Å": 2.6, "bader_charge_of_the_bound_molecule_e": 0.01, "notes_on_the_results": {"doubts": ["The bound precursor comes within 2.6 Å of its periodic image, so its energy includes that contact."]}}, "reactions": [{"sort": "exchange of its NMe₂ with the face's O–H", "equation": "O–H* + Mo(NtBu)₂(NMe₂)₂ → O–Mo(NtBu)₂(NMe₂)* + HNMe₂"}, {"sort": "an attack across the Si–O bond that anchors the inhibitor", "equation": "O–[C₄H₁₂NSi]* + Mo(NtBu)₂(NMe₂)₂ → O–Mo(NtBu)₂(NMe₂)* + [C₄H₁₂NSi]NMe₂"}], "not_searched": ["The clean face's reaction O–H* + Mo(NtBu)₂(NMe₂)₂ → O–Mo(NtBu)(NHtBu)(NMe₂)₂* wasn't searched here."], "rates": {"celsius": [150, 250, 350], "gas_pressure_Pa": 10, "log10_collisions_with_a_site_per_second": [4.2, 4.1, 4.1], "the_whole_molecule": {"vibrations": "estimated", "entropy_of_adsorption_J_per_mol_K_at_250_C_and_1_bar": -226, "desorption": {"log10_rate_constant_per_second": {"r²SCAN+rVV10": [12.8, "at once", "at once"], "rev-vdW-DF2": ["at once", "at once", "at once"], "optB88-vdW": [9.5, 11.5, 12.8], "HSE06-D3(BJ)": [12.0, "at once", "at once"], "ωB97M-V": [11.2, 12.9, "at once"]}}, "log10_share_of_sites_taken_if_it_did_not_react": {"r²SCAN+rVV10": [-8.6, -10.0, -10.9], "rev-vdW-DF2": [-10.1, -11.2, -12.0], "optB88-vdW": [-5.4, -7.4, -8.7], "HSE06-D3(BJ)": [-7.8, -9.4, -10.4], "ωB97M-V": [-7.1, -8.7, -9.9], "spread": [4.7, 3.8, 3.3]}}, "reactions": [{"equation": "O–H* + Mo(NtBu)₂(NMe₂)₂ → O–Mo(NtBu)₂(NMe₂)* + HNMe₂"}, {"equation": "O–[C₄H₁₂NSi]* + Mo(NtBu)₂(NMe₂)₂ → O–Mo(NtBu)₂(NMe₂)* + [C₄H₁₂NSi]NMe₂, where the inhibitor's group is in square brackets", "vibrations": "estimated", "over_its_transition_state_from_the_bound_molecule": {"log10_prefactor_per_second_at_250_C": 7.7, "log10_rate_constant_per_second": {"r²SCAN+rVV10": [-33.3, -25.5, -20.1], "rev-vdW-DF2": [-33.8, -25.8, -20.5], "optB88-vdW": [-32.4, -24.7, -19.5], "HSE06-D3(BJ)": [-36.5, -28.1, -22.3], "ωB97M-V": [-31.0, -23.6, -18.6], "spread": [5.5, 4.5, 3.7]}}, "log10_rate_per_site_per_second_if_it_were_the_only_reaction": {"r²SCAN+rVV10": [-41.9, -35.5, -31.1], "rev-vdW-DF2": [-43.9, -37.1, -32.4], "optB88-vdW": [-37.7, -32.1, -28.2], "HSE06-D3(BJ)": [-44.3, -37.4, -32.7], "ωB97M-V": [-38.0, -32.3, -28.4], "spread": [6.6, 5.3, 4.5]}}]}}, "on_the_layer_with_one_molecule_missing": {"the_layer_alone": {"room_above_the_roomiest_site_Å": 4.9, "gap_eV": {"r²SCAN+rVV10": 3.9, "HSE06-D3(BJ)": 4.78}, "band_edges_from_the_vacuum_eV": {"r²SCAN+rVV10": {"highest_filled": -5.75, "lowest_empty": -1.85}, "HSE06-D3(BJ)": {"highest_filled": -6.41, "lowest_empty": -1.63}}, "dipole_e_Å": -0.07}, "binding": {"doubts": ["Some of these results are doubtful; see the notes after them."], "value": {"quantity": "adsorption energy of the whole precursor, which is negative where it binds", "eV": {"r²SCAN+rVV10": -1.25, "HSE06-D3(BJ)": -1.36, "optB88-vdW": -1.63, "rev-vdW-DF2": -1.1, "ωB97M-V": -1.41}, "agreement": "The slab's 5 methods with dispersion agree on the sign, and span 0.53 eV, or 42% of r²SCAN+rVV10's value."}, "held_by": "hydrogen bonding of its N to the face's H", "shortest_distances_Å": {"its N to the face's H": 1.71}, "height_of_its_Mo_above_the_undisturbed_layer's_highest_heavy_atom_Å": 0.5, "bader_charge_of_the_bound_molecule_e": 0.07, "notes_on_the_results": {"doubts": ["The bound precursor comes within 2.7 Å of its periodic image, so its energy includes that contact.", "The whole precursor also has a lower state between the inhibitors. In r²SCAN+rVV10 it lies at -1.62 eV from the gas, and a held structure on that way in at -0.61. The rates don't wait in it, and so may be too high where it's cool."]}}, "reactions": [{"sort": "exchange of its NMe₂ with the face's O–H", "equation": "O–H* + Mo(NtBu)₂(NMe₂)₂ → O–Mo(NtBu)₂(NMe₂)* + HNMe₂"}, {"sort": "an attack across the Si–O bond that anchors the inhibitor", "equation": "O–[C₄H₁₂NSi]* + Mo(NtBu)₂(NMe₂)₂ → O–Mo(NtBu)₂(NMe₂)* + [C₄H₁₂NSi]NMe₂", "outcome": "DFT converged a saddle. On the way in between the inhibitors, the potential found no hump that lay above both its own top of the reaction and a level 1.1 eV under the gas.", "doubts": ["Some of these results are doubtful; see the notes after them."], "values": [{"quantity": "energy of the saddle, from the layer and the gas apart", "eV": {"r²SCAN+rVV10": 0.35, "HSE06-D3(BJ)": 0.45, "optB88-vdW": 0.11, "rev-vdW-DF2": 0.66, "ωB97M-V": 0.06}, "agreement": "The slab's 5 methods with dispersion agree on the sign, and span 0.60 eV, or 171% of r²SCAN+rVV10's value."}, {"quantity": "barrier, from the bound precursor to the saddle", "eV": {"r²SCAN+rVV10": 1.6, "HSE06-D3(BJ)": 1.81, "optB88-vdW": 1.74, "rev-vdW-DF2": 1.76, "ωB97M-V": 1.47}, "agreement": "The slab's 5 methods with dispersion span 0.34 eV, or 21% of r²SCAN+rVV10's value."}, {"quantity": "reaction energy with all the products on the surface, from the layer and the gas apart", "eV": {"r²SCAN+rVV10": 0.03, "HSE06-D3(BJ)": 0.06, "optB88-vdW": -0.21, "rev-vdW-DF2": 0.36, "ωB97M-V": -0.2}, "agreement": "The slab's 5 methods with dispersion disagree on the sign, and span 0.57 eV."}, {"quantity": "reaction energy with its last product in the gas, from the layer and the gas apart", "eV": {"r²SCAN+rVV10": 0.29, "HSE06-D3(BJ)": 0.17, "optB88-vdW": 0.19, "rev-vdW-DF2": 0.31, "ωB97M-V": 0.21}, "agreement": "The slab's 5 methods with dispersion agree on the sign, and span 0.14 eV, or 48% of r²SCAN+rVV10's value."}], "states": [{"state": "the reaction's top", "energy_eV": 0.35, "lengths_Å": {"Si111–N159": 1.81, "Mo129–O109": 1.97, "Si111–O109": 2.49, "Mo129–N159": 2.35}, "height_of_its_Mo_above_the_undisturbed_layer's_highest_heavy_atom_Å": -0.9, "other_changes_among_the_surface's_own_bonds": "O74–Al83 and O85–H110 parted", "bonded_neighbours_Å": {"O109": "Al73 1.92, Mo129 1.97", "Si111": "N159 1.81, N121 1.88, C112 1.86, C116 1.87", "Mo129": "N134 1.76, N148 1.78, N168 2.01, N159 2.35, O109 1.97", "N159": "C158 1.47, C160 1.48, Si111 1.81, Mo129 2.35"}, "bader_charges_e": {"O109": -1.37, "Si111": 3.01, "Mo129": 2.38, "N159": -1.46}, "gap_eV": {"r²SCAN+rVV10": 2.98, "HSE06-D3(BJ)": 3.86}, "dipole_e_Å": 0.49}, {"state": "the products on the surface", "energy_eV": 0.03, "lengths_Å": {"Si111–N159": 1.78, "Mo129–O109": 1.91, "Si111–O109": 3.47, "Mo129–N159": 2.53}, "height_of_its_Mo_above_the_undisturbed_layer's_highest_heavy_atom_Å": -0.9, "other_changes_among_the_surface's_own_bonds": "O74–Al83 parted", "bonded_neighbours_Å": {"O109": "Al73 1.80, Mo129 1.91", "Si111": "N121 1.75, N159 1.78, C116 1.86, C112 1.87", "Mo129": "N134 1.77, N148 1.79, N168 1.97, N159 2.53, O109 1.91", "N159": "C160 1.47, C158 1.47, Si111 1.78, Mo129 2.53"}, "bader_charges_e": {"O109": -1.37, "Si111": 3.06, "Mo129": 2.41, "N159": -1.47}, "gap_eV": {"r²SCAN+rVV10": 2.59, "HSE06-D3(BJ)": 3.32}, "dipole_e_Å": 0.03}, {"state": "the surface without what leaves", "energy_eV": 0.29, "lengths_Å": {"Mo129–O109": 1.86}, "height_of_its_Mo_above_the_undisturbed_layer's_highest_heavy_atom_Å": -1.1, "bonded_neighbours_Å": {"O109": "Al73 1.78, Mo129 1.86", "Mo129": "N148 1.75, N134 1.76, N168 1.97, O109 1.86"}, "bader_charges_e": {"O109": -1.36, "Mo129": 2.37}, "gap_eV": {"r²SCAN+rVV10": 3.14, "HSE06-D3(BJ)": 3.95}, "dipole_e_Å": -0.23}], "notes_on_the_results": {"doubts": ["Its saddle wasn't followed down to the reactants and the products.", "Bonds that the equation doesn't show have changed in the reaction's top (H110–N121 formed), and its energy includes that."]}}], "not_searched": ["The clean face's reaction O–H* + Mo(NtBu)₂(NMe₂)₂ → O–Mo(NtBu)(NHtBu)(NMe₂)₂* wasn't searched here."], "rates": {"celsius": [150, 250, 350], "gas_pressure_Pa": 10, "log10_collisions_with_a_site_per_second": [4.2, 4.1, 4.1], "the_whole_molecule": {"vibrations": "estimated", "entropy_of_adsorption_J_per_mol_K_at_250_C_and_1_bar": -226, "desorption": {"log10_prefactor_per_second_at_250_C": 19.7, "arrhenius_activation_energy_eV_at_250_C": {"r²SCAN+rVV10": 1.14, "rev-vdW-DF2": 0.99, "optB88-vdW": 1.51, "HSE06-D3(BJ)": 1.25, "ωB97M-V": 1.29}, "log10_rate_constant_per_second": {"r²SCAN+rVV10": [6.1, 8.7, 10.5], "rev-vdW-DF2": [7.9, 10.2, 11.7], "optB88-vdW": [1.7, 5.1, 7.5], "HSE06-D3(BJ)": [4.8, 7.7, 9.6], "ωB97M-V": [4.3, 7.3, 9.2], "spread": [6.2, 5.1, 4.2]}}, "log10_share_of_sites_taken_if_it_did_not_react": {"r²SCAN+rVV10": [-2.0, -4.6, -6.4], "rev-vdW-DF2": [-3.8, -6.1, -7.6], "optB88-vdW": [0.0, -1.1, -3.4], "HSE06-D3(BJ)": [-0.8, -3.6, -5.5], "ωB97M-V": [-0.4, -3.2, -5.2], "spread": [3.8, 5.0, 4.2]}}, "reactions": [{"equation": "O–H* + Mo(NtBu)₂(NMe₂)₂ → O–Mo(NtBu)₂(NMe₂)* + HNMe₂"}, {"equation": "O–[C₄H₁₂NSi]* + Mo(NtBu)₂(NMe₂)₂ → O–Mo(NtBu)₂(NMe₂)* + [C₄H₁₂NSi]NMe₂, where the inhibitor's group is in square brackets", "vibrations": "estimated", "over_its_transition_state_from_the_bound_molecule": {"log10_prefactor_per_second_at_250_C": 8.1, "log10_rate_constant_per_second": {"r²SCAN+rVV10": [-11.1, -7.4, -4.9], "rev-vdW-DF2": [-13.0, -8.9, -6.2], "optB88-vdW": [-12.7, -8.7, -6.0], "HSE06-D3(BJ)": [-13.5, -9.4, -6.6], "ωB97M-V": [-9.5, -6.1, -3.9], "spread": [4.0, 3.3, 2.7]}}, "log10_rate_per_site_per_second_if_it_were_the_only_reaction": {"r²SCAN+rVV10": [-13.1, -12.1, -11.3], "rev-vdW-DF2": [-16.7, -15.0, -13.8], "optB88-vdW": [-12.7, -9.8, -9.4], "HSE06-D3(BJ)": [-14.3, -13.0, -12.1], "ωB97M-V": [-9.9, -9.3, -9.0], "spread": [6.8, 5.7, 4.8]}}]}}, "run_times": ["annealing of the layer with the learned potential PET-MAD and D3(BJ), 2 runs (128 to 145 atoms): 451 to 628 s each on 16 vCPUs (AMD EPYC, Intel Xeon).", "search for the precursor's poses on the layer with the learned potential PET-MAD and D3(BJ), 2 runs (175 to 192 atoms): 896 to 936 s each on 16 vCPUs (AMD EPYC).", "search for the precursor's reaction in the layer with the learned potential PET-MAD and D3(BJ), 4 runs (175 to 192 atoms): 2,544 to 3,302 s each on 16 vCPUs (AMD EPYC, Intel Xeon).", "r²SCAN+rVV10 relaxation of a molecule in the DFT code, with the learned potential PET-MAD choosing the steps (47 atoms): 57 s on 16 vCPUs (AMD EPYC).", "r²SCAN+rVV10 single point of a molecule in the DFT code, with a search for lower electronic states (47 atoms): 56 s on 16 vCPUs (AMD EPYC).", "r²SCAN+rVV10 relaxation, with the learned potential PET-MAD choosing the steps, 21 runs (128 to 192 atoms): 29 to 211 s each on 16 vCPUs (AMD EPYC, Intel Xeon).", "anneals by molecular dynamics, and relaxations with a learned potential, and not DFT, 6 runs (175 to 192 atoms): 161 to 202 s each on one shared H100.", "r²SCAN+rVV10 single point, with a search for lower electronic states, 18 runs (128 to 192 atoms): 68 to 739 s each on 16 vCPUs (AMD EPYC, Intel Xeon).", "r²SCAN+rVV10 search for a saddle in the DFT code, with the learned potential PET-MAD choosing the steps, 7 runs (175 to 192 atoms): 92 to 435 s each on 16 vCPUs (AMD EPYC, Intel Xeon).", "r²SCAN+rVV10 relaxation of a molecule in the DFT code, with the learned potential PET-MAD choosing the steps, 3 runs (10 to 27 atoms): 20 to 267 s each on 8 vCPUs (AMD EPYC, Intel Xeon).", "r²SCAN+rVV10 single point of a molecule in the DFT code, with a search for lower electronic states, 3 runs (10 to 27 atoms): 21 to 247 s each on 8 vCPUs (AMD EPYC, Intel Xeon).", "rev-vdW-DF2 single point, with a search for lower electronic states, 2 runs (128 to 145 atoms): 35 to 55 s each on 16 vCPUs (AMD EPYC).", "optB88-vdW single point, with a search for lower electronic states, 2 runs (128 to 145 atoms): 59 to 72 s each on 16 vCPUs (AMD EPYC, Intel Xeon).", "HSE06-D3(BJ) single point, with a search for lower electronic states (145 atoms): 17 s on one H200.", "ωB97M-V single point, with a search for lower electronic states, 2 runs (128 to 145 atoms): 27 to 28 s each on one H200.", "rev-vdW-DF2 single point of a molecule in the DFT code, with a search for lower electronic states (47 atoms): 29 s on 16 vCPUs (AMD EPYC).", "optB88-vdW single point of a molecule in the DFT code, with a search for lower electronic states (47 atoms): 32 s on 16 vCPUs (AMD EPYC).", "HSE06-D3(BJ) single point of a molecule in the DFT code, with a search for lower electronic states (47 atoms): 15 s on one H200.", "ωB97M-V single point of a molecule in the DFT code, with a search for lower electronic states (47 atoms): 24 s on one H200.", "rev-vdW-DF2 single point of a molecule in the DFT code, with a search for lower electronic states, 3 runs (10 to 27 atoms): 14 to 256 s each on 8 vCPUs (AMD EPYC, Intel Xeon).", "optB88-vdW single point of a molecule in the DFT code, with a search for lower electronic states, 3 runs (10 to 27 atoms): 15 to 262 s each on 8 vCPUs (AMD EPYC, Intel Xeon).", "HSE06-D3(BJ) single point of a molecule in the DFT code, with a search for lower electronic states (10 atoms): 18 s on 8 vCPUs (AMD EPYC).", "ωB97M-V single point of a molecule in the DFT code, with a search for lower electronic states (10 atoms): 42 s on 8 vCPUs (AMD EPYC).", "HSE06-D3(BJ) single point of a molecule in the DFT code, with a search for lower electronic states, 2 runs (27 atoms): 32 to 292 s each on 16 vCPUs (AMD EPYC, Intel Xeon).", "ωB97M-V single point of a molecule in the DFT code, with a search for lower electronic states, 2 runs (27 atoms): 57 to 132 s each on 16 vCPUs (AMD EPYC, Intel Xeon).", "rev-vdW-DF2 single points on 7 structures in the DFT code, with a search for lower electronic states (192 atoms): 591 s on 16 vCPUs (AMD EPYC).", "optB88-vdW single points on 7 structures in the DFT code, with a search for lower electronic states (192 atoms): 324 s on 16 vCPUs (AMD EPYC).", "HSE06-D3(BJ) single points on 7 structures in the DFT code, with a search for lower electronic states (192 atoms): 4,763 s on 16 vCPUs (Intel Xeon).", "ωB97M-V single points on 7 structures in the DFT code, with a search for lower electronic states (192 atoms): 9,408 s on 16 vCPUs (Intel Xeon).", "r²SCAN+rVV10 force constants by finite differences in the DFT code, 12 runs (47 to 192 atoms): 251 to 4,972 s each on 16 vCPUs (AMD EPYC, Intel Xeon).", "r²SCAN+rVV10 held relaxation, with the learned potential PET-MAD choosing the steps (175 atoms): 101 s on 16 vCPUs (AMD EPYC).", "HSE06-D3(BJ) single point, with a search for lower electronic states (128 atoms): 20 s on one H100.", "rev-vdW-DF2 single points on 10 structures in the DFT code, with a search for lower electronic states (175 atoms): 452 s on 16 vCPUs (AMD EPYC).", "optB88-vdW single points on 10 structures in the DFT code, with a search for lower electronic states (175 atoms): 390 s on 16 vCPUs (AMD EPYC).", "HSE06-D3(BJ) single points on 10 structures in the DFT code, with a search for lower electronic states (175 atoms): 7,121 s on 16 vCPUs (Intel Xeon).", "ωB97M-V single points on 10 structures in the DFT code, with a search for lower electronic states (175 atoms): 7,257 s on 16 vCPUs (AMD EPYC)."]}